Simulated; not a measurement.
{"formula": "LiMg2Tl", "space_group": "Fm-3m", "property": "Seebeck coefficient against doping and temperature", "of": {"carriers": "electrons"}, "method": {"name": "Boltzmann equation at a constant relaxation time, on HSE06's bands with spin–orbit coupling, as our own script fitted them to its levels and r²SCAN's", "program": "The DFT code and BoltzTraP2 26.3.1", "known_error": "In our tests on five undoped semimetals at 300 K, it had the wrong sign in two, and missed the measured coefficients by 8 to 79 μV/K, while it gave another, Fe₂VAl, a false gap of about 1 eV. In later tests with the DFT code on ScAs and WSi₂, whose bands overlap by over 1 eV, it had the right signs, and missed their small coefficients by up to 7 μV/K. Our only test on a doped crystal whose bands overlap by over 0.1 eV in r²SCAN was Cu₃SbSe₄, which is really a semiconductor, and there it missed measured coefficients by up to 370 μV/K."}, "notes": ["Each mass is that of one parabolic band with as many electrons and the same conductivity or Seebeck coefficient. Those are of the electrons alone, and count the undoped crystal's own among them.", "While one sign of carrier conducts, the coefficient depends on how the relaxation time changes with energy, and not on its length. The second set of values has scattering in proportion to the density of states, which in doped crystals missed measurements by more, nearly always falling short, and sometimes had the wrong sign. Among undoped semimetals it had the measured sign in CoSi, NbP, NbAs, TaAs and ScAs, but on r²SCAN's bands not in Fe₂VAl.", "Doping only moves the Fermi level in the static crystal's bands, which is crude at 10²¹ per cm³. Phonon drag and polarons are left out, and whether the crystal can be so doped or so heated isn't calculated.", "The remaining notes are on the crystal's structure and ground state.", "A real form can lie above another if it is made at high pressure or temperature. DFT can also misrank two forms, as r²SCAN puts rutile above anatase, and hcp Co above bcc."], "caution": "Some of these results are doubtful; see the notes after them.", "values": {"net_doping_per_cm3": [1e+18, 1e+19, 1e+20, 1e+21], "seebeck_coefficient_microvolt_per_K": {"300 K": [-7, -7, -7, -9], "600 K": [-12, -12, -13, -17], "900 K": [-16, -16, -17, -24]}, "seebeck_coefficient_with_scattering_by_density_of_states_microvolt_per_K": {"300 K": [0, 0, 0, -3], "600 K": [4, 3, 3, -4], "900 K": [9, 9, 7, -3]}, "conductivity_over_relaxation_time_1e18_per_ohm_m_s": {"300 K": [310, 310, 310, 340], "600 K": [310, 310, 310, 340], "900 K": [320, 320, 320, 350]}, "undoped_seebeck_coefficient_microvolt_per_K": {"300 K": -7, "600 K": -12, "900 K": -16}, "undoped_seebeck_coefficient_with_scattering_by_density_of_states_microvolt_per_K": {"300 K": 0, "600 K": 4, "900 K": 9}, "undoped_conductivity_over_relaxation_time_1e18_per_ohm_m_s": {"300 K": 310, "600 K": 310, "900 K": 320}, "undoped_carriers_of_each_sign_per_cm3": {"300 K": 1.4e+21, "600 K": 1.4e+21, "900 K": 1.5e+21}, "fermi_level_above_the_conduction_band_bottom_eV": {"300 K": [0.39, 0.39, 0.4, 0.48], "600 K": [0.38, 0.39, 0.39, 0.47], "900 K": [0.38, 0.38, 0.39, 0.47]}, "conductivity_mass_in_electron_masses": {"300 K": [0.31, 0.31, 0.31, 0.3], "600 K": [0.31, 0.31, 0.3, 0.3], "900 K": [0.3, 0.3, 0.3, 0.3]}, "seebeck_mass_in_electron_masses": {"300 K": [1.7, 1.7, 1.7, 1.7], "600 K": [1.6, 1.6, 1.6, 1.6], "900 K": [1.6, 1.6, 1.6, 1.6]}, "highest_power_factor_over_relaxation_time_1e10_W_per_m_K2_s": {"300 K": 2.9, "600 K": 10, "900 K": 20}, "doping_at_that_power_factor_per_cm3": {"300 K": 1e+21, "600 K": 1e+21, "900 K": 1e+21}, "seebeck_coefficient_at_that_power_factor_microvolt_per_K": {"300 K": -9, "600 K": -17, "900 K": -24}, "overlap_of_these_bands_eV": 1.05}, "structure": {"cell": {"a": 6.909}, "sites": [["Li", "4a", 0, 0, 0], ["Mg", "8c", 0.25, 0.25, 0.25], ["Tl", "4b", 0.5, 0.5, 0.5]], "relaxed_in": "r²SCAN", "starting_structure": "a measured one from the Crystallography Open Database"}, "ground_state": {"method": "r²SCAN", "program": "dft", "energy_above_hull_meV_per_atom": 13, "magnetic_order": "none"}, "notes_on_the_results": {"notes": ["The bands are r²SCAN's, corrected by a fit to HSE06's own levels at 57 k-points. Near the edges the fit misses a point that is left out of it by about 4 meV, on average.", "The bands have an overlap of 1.05 eV, against an overlap of 1.02 eV in r²SCAN with spin–orbit coupling. A narrow gap or an overlap can change much with the method, and these results with it.", "Within 0.3 eV of their bottom, the conduction bands have minima at X (3 valleys) and at X (3 valleys, 0.28 eV higher). Valleys with a barrier of under 15 meV between them count as one.", "BoltzTraP2 interpolated the bands from 646 k-points that symmetry leaves distinct, and misses further points in and around the overlap by about 4 meV.", "If the real crystal has a gap, even HSE06 may leave it too narrow or closed, since the structure was relaxed without one, which can move the bonds that set it.", "The undoped crystal's own electrons and holes change the coefficient by 10 μV/K or more up to 10²¹ per cm³ at 300 K, up to 10²¹ at 600 K and up to 10²¹ at 900 K, and the second set's often at heavier doping and lower temperature too. Those values hang on the overlap, and on giving electrons and holes the same relaxation time.", "The undoped values hang on the overlap, and the coefficient above all on the assumption that electrons and holes have the same relaxation time. At 600 and 900 K the two sets disagree even in its sign, so the bands alone don't settle it.", "The highest power factor is sought among the dopings of 10¹⁷ to 10²¹ per cm³ that give the coefficient the carriers' own sign, and leave the Fermi level within 0.5 eV of the overlap. At 300, 600 and 900 K it is still rising at one of those limits. At 300, 600 and 900 K its coefficient is under 100 μV/K in size, so the carriers' own conduction of heat would leave a poor thermoelectric.", "The remaining notes are on the crystal's structure and ground state.", "Another structure of this formula, one from Alexandria in space group Cmcm, lies 7 meV per atom below the crystal."]}, "run_times": {"this_property": ["r²SCAN+SOC single point with band energies, 4 runs (4 atoms, 9×9×9 k-mesh): from 9 s (bands at 5 k-points) to 13 s (bands at 29 k-points) on 4 vCPUs (Intel Xeon), summing to 44 s.", "r²SCAN+SOC single point with band energies, 3 runs (4 atoms, 9×9×9 k-mesh): from 7 s (bands at 248 k-points) to 10 s (bands at 250 k-points) on 16 vCPUs, summing to 27 s.", "Gaussian-process model of a hybrid's correction to the bands, 3 runs: 1 to 2 s each on 4 vCPUs (AMD EPYC), summing to 5 s.", "HSE06+SOC single point with band energies, 2 runs (4 atoms, 5×5×5 k-mesh, light settings): 14 s (bands at 20 k-points) and 33 s (bands at 27 k-points) on 16 vCPUs (AMD EPYC).", "BoltzTraP2, band interpolation and Boltzmann transport (4 atoms, 6 bands, 646 irreducible k-points): 23 s on 4 vCPUs (AMD EPYC).", "BoltzTraP2, band interpolation and search for valleys (4 atoms, 6 bands, 646 irreducible k-points): 23 s on 4 vCPUs (AMD EPYC).", "Together these used 26 vCPU-minutes."]}}